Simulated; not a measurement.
{"formula": "LaYInAl", "space_group": "P4mm", "property": "orbital make-up of the electronic states", "method": {"name": "r²SCAN, with Löwdin's projections of the states", "program": "our DFT code", "known_error": "In our tests on 61 crystals, our DFT code and VASP agreed within 0.05 eV on a centre and 1 point on a share nine times in ten, but another choice of orbitals often changes a share by 10 to 60% of itself, and typically moves a centre by 0.1 eV, or by 0.3 for an early metal's d and 0.7 for a metal's p."}, "notes": ["Our DFT code projects the states on free atoms' orbitals, made orthogonal by Löwdin's method, and our own script averages over energy, so counts and shares are approximate.", "A shell's centre is the mean energy of the middle 80% of its filled states, over all its element's atoms, and its marks are the means around their 10% and 90% points. Its count includes its share of the bonds, so a formally empty shell has one too.", "Energies are from the Fermi level, and states are counted down to −12 eV, or −17 for La 5d, Y 4d, In 5s, In 5p and Al 3p. A shell may have gaps between its marks, so its centre is a mean and needn't be a level. Weight in a distant band can pull a mark far out, and the centre too.", "Densities of states are of both spins, and are converged to about 5%, except beside narrow peaks and in dips. Those at the Fermi level are averaged over about 0.1 eV, so beside a steep edge they take in its tail.", "The rest of the states lies in shells that aren't named, such as most elements' outer s, or in no orbital, as between the atoms. Most metals' empty p shells aren't projected on, so their neighbours' counts and shares take in part of that weight.", "The d shells of La and Y are wide enough to take in part of the neighbours' states, so their weight in the filled states and at the Fermi level can be too high.", "The f shell of La is empty in the free atom, so its count is mixed in from other states, and its weight in the filled states and at the Fermi level depends much on the projection.", "These states are calculated without spin–orbit coupling, which would split In 5p."], "structure": {"cell": {"a": 3.771, "c": 7.626}, "sites": [["La", "1a", 0, 0, 0], ["Y", "1a", 0, 0, 0.4811], ["In", "1b", 0.5, 0.5, 0.7164], ["Al", "1b", 0.5, 0.5, 0.2617]], "relaxed_in": "r²SCAN", "starting_structure": "a calculated one from the Alexandria database"}, "values": {"filled_shells": {"La 5d": {"electrons_per_atom": 2.3, "centre_eV": -1.84, "lower_mark_eV": -5.2, "upper_mark_eV": -0.3}, "La 4f": {"electrons_per_atom": 0.1, "centre_eV": -1.05, "lower_mark_eV": -3.1, "upper_mark_eV": -0.1}, "Y 4d": {"electrons_per_atom": 2.1, "centre_eV": -2.07, "lower_mark_eV": -5.3, "upper_mark_eV": -0.4}, "In 5s": {"electrons_per_atom": 1.2, "centre_eV": -5.66, "lower_mark_eV": -7.0, "upper_mark_eV": -3.1}, "In 5p": {"electrons_per_atom": 2.1, "centre_eV": -1.91, "lower_mark_eV": -4.8, "upper_mark_eV": -0.6}, "Al 3p": {"electrons_per_atom": 2.0, "centre_eV": -1.85, "lower_mark_eV": -4.3, "upper_mark_eV": -0.7}}, "states_at_the_fermi_level_per_eV_per_atom": 0.53, "mean_states_per_eV_per_atom_in_ranges_from_the_fermi_level": {"−1.5 to 0 eV": 0.64, "−0.3 to 0 eV": 0.54, "0 to 0.3 eV": 0.43, "0 to 1.5 eV": 1.0}, "shares_at_the_fermi_level_percent": {"La 5d": 34, "Y 4d": 24, "In 5p": 13, "Al 3p": 12, "La 4f": 6, "In 5s": 3, "the rest": 8}, "states_at_the_fermi_level_per_eV_per_atom_of_its_element": {"La 5d": 0.72, "La 4f": 0.12, "Y 4d": 0.51, "In 5s": 0.062, "In 5p": 0.27, "Al 3p": 0.25}}, "ground_state": {"method": "r²SCAN", "program": "our DFT code", "energy_above_hull_meV_per_atom": 65, "magnetic_order": "none"}, "notes_on_the_results": {"notes": ["Within 1.5 eV of the Fermi level the density of states, per eV and atom and averaged over about 0.1 eV, is highest (2.10) at +0.90 eV. It stays above half of that from +0.58 to +1.13 eV. Within 1.5 eV of the Fermi level it is lowest (0.35) at +0.25 eV."]}, "run_times": {"this_property": ["Our DFT code, r²SCAN single point with density of states (4 atoms, 500 k-points, 2,601-point k-mesh for the density of states): 27 s on 4 vCPUs (AMD EPYC)."]}}